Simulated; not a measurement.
{"formula": "K4HgP2", "space_group": "R-3m", "property": "relaxed structure and formation energy", "method": {"name": "r²SCAN+rVV10", "program": "our DFT code", "known_error": "On compounds with a large volume per atom in our tests, it missed measured formation enthalpies by 0.06 eV per atom and volumes by 1.7% on average. Its competing phases and elements may have used one too. Put on one zero, their energies agreed within 0.13 meV per atom in nine of ten, but about one magnetic run in fifty ended in another state."}, "notes": ["A learned potential took the relaxation's first steps, and DFT finished it. No distortion of lower symmetry was looked for, except any that an order of spins or orbitals brings, so the crystal may be unstable against one.", "The values with spin–orbit coupling rest on a further run, with no atom moved. All the others leave it out. In our tests on six compounds, our DFT code and VASP differed by 0.01 eV per atom on average in the coupling's effect on the formation energy.", "The hull is built from a list of measured and predicted phases of these elements, in the same method. Most of those were relaxed by a learned potential and then loosely by DFT, which in a few left the potential's cell as it was.", "A label such as K1 counts that element's sites, in the structure's order.", "Our list of phases has no other structure of this formula, so none was compared.", "The gap in r²SCAN+rVV10 is typically 20 to 30% too narrow, by our tests."], "structure": {"cell": {"a": 5.606, "c": 26.972}, "sites": [["K", "6c", 0, 0, 0.2072], ["K", "6c", 0, 0, 0.3893], ["Hg", "3a", 0, 0, 0], ["P", "6c", 0, 0, 0.0885]], "relaxed_in": "r²SCAN+rVV10", "before_relaxation": {"source": "a measured one from the Crystallography Open Database", "space_group": "R-3m", "cell": {"a": 5.671, "c": 26.977}, "sites": [["K", "6c", 0, 0, 0.208], ["K", "6c", 0, 0, 0.3891], ["Hg", "3a", 0, 0, 0], ["P", "6c", 0, 0, 0.0883]]}}, "values": {"formation_energy_eV_per_atom": -0.482, "energy_above_hull_meV_per_atom": 0, "cohesive_energy_eV_per_atom": 2.13, "band_gap_eV": 1.28, "gap_is_direct": false, "least_direct_gap_eV": 1.36, "density_g_per_cm3": 2.84, "volume_Å3_per_atom": 34.96, "magnetic_order": "none", "formation_energy_with_spin_orbit_eV_per_atom": -0.495, "band_gap_with_spin_orbit_eV": 1.29, "least_direct_gap_with_spin_orbit_eV": 1.33, "dimensions_of_bonding": 3, "is_polar": false, "nearest_neighbours_Å": {"Hg–P": 2.39, "K–P": 3.2}, "neighbours": {"K1": "4 P (1 at 3.20 and 3 at 3.39 Å) [KP₄ tetrahedron]", "K2": "3 P at 3.35 Å [KP₃, with angles of 113°]", "Hg": "2 P at 2.39 Å (180° apart)", "P": "1 Hg at 2.39 Å and 7 K (1 at 3.20, 3 at 3.35 and 3 at 3.39 Å) [PHgK₇ cube]"}, "shortest_distances_of_other_pairs_Å": {"K–Hg": 3.57, "K–K": 3.75}, "lowest_mixture_of_other_formulas": [{"formula": "K5P4", "space_group": "C2/m", "share_of_atoms": 0.498, "formation_energy_eV_per_atom": -0.547, "structure_is_by_analogy": true}, {"formula": "K3P", "space_group": "P6_3/mmc", "share_of_atoms": 0.257, "formation_energy_eV_per_atom": -0.36, "structure_is_from": "the Materials Project"}, {"formula": "K5Hg7", "space_group": "Pbcm", "share_of_atoms": 0.245, "formation_energy_eV_per_atom": -0.267, "structure_is_from": "the Materials Project"}], "energy_above_that_mixture_meV_per_atom": -51}, "measured": ["Measured at an unlisted temperature: a = 5.671 Å and c = 26.977 Å (Zeitschrift für Naturforschung B 44, 1228, 1989; COD 7222949). The relaxed volume is 2.3% smaller. In the measured cell, the relaxed fractional coordinates put every atom within 0.03 Å of its measured place.", "Measured: volume 35.78 Å³/atom (diffraction)."], "notes_on_the_results": {"notes": ["The formation energy is relative to bcc K, solid Hg and black P (measured enthalpies start from red P or else from white P, which lies higher).", "The relaxed crystal is itself among the listed phases, one from the Materials Project, and the Materials Project or the COD lists a sample in its space group.", "No moments survive from a start with parallel spins.", "The band gap is indirect, from the zone-boundary point k = (0, 0.5, 1) to Γ. The least direct gap lies at Γ. Here k is in the reciprocal axes of the conventional cell."]}, "run_times": {"relaxation_and_ground_state": ["Our DFT code, r²SCAN+rVV10 single point, 3 runs (7 atoms): from 6 s (32 k-points, spin-polarised) to 8 s (196 k-points) on 4 vCPUs (AMD EPYC), summing to 20 s.", "Our DFT code, r²SCAN+rVV10 relaxation (7 atoms, 32 k-points, 5 steps): 9 s on 4 vCPUs (Intel Xeon).", "Our DFT code, r²SCAN+rVV10 single point with band energies, 2 runs (7 atoms, 32 k-points): 7 s (bands at 8 k-points) and 10 s (bands at 36 k-points) on 4 vCPUs.", "Our DFT code, r²SCAN+rVV10+SOC single point with band energies (7 atoms, 36 k-points, bands at 9 k-points): 5 s on 16 vCPUs (AMD EPYC).", "Together these used 4.4 vCPU-minutes."]}}